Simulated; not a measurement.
{"formula": "Nd4Sb3", "space_group": "I-43d", "property": "relaxed structure and formation energy", "method": {"name": "r²SCAN+rVV10", "program": "our DFT code", "known_error": "On compounds with a large volume per atom in our tests, it missed measured formation enthalpies by 0.06 eV per atom and volumes by 1.7% on average. Its competing phases and elements may have used one too. Put on one zero, their energies agreed within 0.13 meV per atom in nine of ten, but about one magnetic run in fifty ended in another state."}, "notes": ["A learned potential took the relaxation's first steps, and DFT finished it. No distortion of lower symmetry was looked for, except any that an order of spins or orbitals brings, so the crystal may be unstable against one.", "The values with spin–orbit coupling rest on a further run, with no atom moved. All the others leave it out. The coupling's change in the states at the Fermi level is from a coarse mesh of k-points, which in our tests left it up to 0.06 per eV per atom off.", "The hull is built from a list of measured and predicted phases of these elements, in the same method. Most of those were relaxed by a learned potential and then loosely by DFT, which in a few left the potential's cell as it was.", "The states at the Fermi level are averaged over about 0.1 eV.", "The formation energy is relative to double hcp Nd and rhombohedral Sb.", "Our list of phases has no other structure of this formula, so none was compared.", "Nd is calculated as trivalent, with its 4f electrons held in the core, so their moment and levels are left out. Its PAW file is pslibrary's, regenerated with an added f projector that was set by agreement with VASP.", "Holding 4f in the core leaves false steps in formation energy from one lanthanide to the next. The energy above the hull mostly cancels these steps. A frozen 4f shell overstates the lanthanides' contraction. In our r²SCAN tests against measured cells, insulators' volumes were typically 2% too large with Pr or Nd and 1 to 2% too small with Dy to Tm, against 0.5% too large with Y, La or Lu.", "Its values with spin–orbit coupling are our DFT code's without it, plus the changes that VASP finds in r²SCAN, since our DFT code can't add it with our PAW files that hold 4f electrons in the core."], "structure": {"cell": {"a": 9.46}, "sites": [["Nd", "16c", 0.0704, 0.0704, 0.0704], ["Sb", "12a", 0.375, 0, 0.25]], "relaxed_in": "r²SCAN+rVV10", "before_relaxation": {"source": "a measured one from the Crystallography Open Database", "space_group": "I-43d", "cell": {"a": 9.406}, "sites": [["Nd", "16c", 0.074, 0.074, 0.074], ["Sb", "12a", 0.375, 0, 0.25]]}}, "values": {"formation_energy_eV_per_atom": -1.275, "energy_above_hull_meV_per_atom": 9, "band_gap_eV": 0.0, "states_at_fermi_level_per_eV_per_atom": 0.99, "unenhanced_sommerfeld_coefficient_mJ_per_K2_per_mol_of_atoms": 2.34, "density_g_per_cm3": 7.39, "volume_Å3_per_atom": 30.24, "magnetic_order_without_4f_moments": "none", "formation_energy_with_spin_orbit_eV_per_atom": -1.272, "band_gap_with_spin_orbit_eV": 0.0, "states_at_fermi_level_with_spin_orbit_per_eV_per_atom": 1.0, "dimensions_of_bonding": 3, "is_polar": false, "nearest_neighbours_Å": {"Nd–Sb": 3.15}, "neighbours": {"Nd": "6 Sb (3 at 3.15 and 3 at 3.41 Å) and 3 Nd at 3.65 Å", "Sb": "8 Nd (4 at 3.15 and 4 at 3.41 Å)"}, "lowest_mixture_of_other_formulas": [{"formula": "Nd5Sb3", "space_group": "P6_3/mcm", "share_of_atoms": 0.571, "formation_energy_eV_per_atom": -1.162, "structure_is_from": "the Materials Project"}, {"formula": "NdSb", "space_group": "Fm-3m", "share_of_atoms": 0.429, "formation_energy_eV_per_atom": -1.447, "structure_is_from": "the Materials Project"}], "energy_above_that_mixture_meV_per_atom": 9}, "measured": ["Measured at an unlisted temperature: a = 9.406 Å (Hohnke and Parthé, Acta Crystallographica 21, 435, 1966; COD 2310914). The relaxed volume is 1.7% larger. In the measured cell, the relaxed fractional coordinates put every atom within 0.06 Å of its measured place.", "The measured magnetic order is ferromagnetic, with canted moments, at 2 K, by magnetisation measurements, on a polycrystal (Anu et al., arXiv:2611.20662, 2026). The calculation holds the 4f electrons of Nd in the core, and so leaves out their moments.", "The measured Curie temperature is about 72 K, by magnetisation measurements, on a polycrystal (Anu et al., arXiv:2611.20662, 2026). The calculation holds the 4f electrons of Nd in the core, and so leaves out their moments.", "The measured effective moment of the f ion is 3.58 μB, from a Curie–Weiss fit, on a polycrystal (Anu et al., arXiv:2611.20662, 2026).", "The measured anomalous Hall conductivity is about 990 S/cm, in size, the intrinsic part, at 40 K, by scaling of the Hall effect, on a polycrystal (Anu et al., arXiv:2611.20662, 2026). The calculation holds the 4f electrons of Nd in the core, and so leaves out their moments.", "A real order can be non-collinear, or repeat over a longer distance than any of the few arrangements that are calculated.", "Measured: volume 29.72 Å³/atom (diffraction)."], "notes_on_the_results": {"notes": ["The relaxed crystal is itself among the listed phases, one from the Materials Project, and the Materials Project or the COD lists a sample in its space group.", "No lower state came from starting with parallel or opposed spins. The first, coarse run had moments, which died in the relaxation."]}, "run_times": {"relaxation_and_ground_state": ["Our DFT code, r²SCAN+rVV10 single point, 4 runs (14 atoms): from 11 s (5×5×5 k-mesh, light settings) to 27 s (3×3×3 k-mesh, spin-polarised) on 4 vCPUs (AMD EPYC), summing to 69 s.", "Our DFT code, r²SCAN+rVV10 single point, 11 runs (spin-polarised, light settings): from 15 s to 28 s (both of those: 14 atoms, 5×5×5 k-mesh) on 16 vCPUs (AMD EPYC), summing to 4.1 min.", "Our DFT code, r²SCAN+rVV10 relaxation, 2 runs (14 atoms, 5×5×5 k-mesh, spin-polarised, 3 steps): 30 to 51 s each on 16 vCPUs (AMD EPYC).", "Our DFT code, r²SCAN+rVV10 single point with band energies (14 atoms, 5×5×5 k-mesh, bands at 29 k-points): 15 s on 16 vCPUs (AMD EPYC)."]}}